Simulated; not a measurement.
{"formula": "LuAl2", "space_group": "Fd-3m", "property": "relaxed structure and ground state", "method": {"name": "RPBE", "program": "dft", "in_general": "The crystal is relaxed with density functional theory in a plane-wave PAW code, using RPBE, a GGA functional, with spin. DFT starts from a learned potential's guess (PET-MAD or PET-OMat) where that lies near the starting structure, and from the starting structure too where the guess goes far. A few collinear magnetic orders are tried wherever a moment survives, and the relaxation keeps the starting symmetry unless such an order lowers it. All this is at 0 K, for perfectly ordered crystals, without zero-point energy, spin–orbit coupling, a Hubbard U or long-range dispersion forces."}, "structure": {"origin_choice": 2, "cell": {"a": 7.813}, "sites": [["Lu", "8a", 0.125, 0.125, 0.125], ["Al", "16d", 0.5, 0.5, 0.5]], "relaxed_in": "RPBE", "starting_structure": "a calculated one from the Materials Project", "before_relaxation": {"space_group": "Fd-3m", "origin_choice": 2, "cell": {"a": 7.712}, "sites": [["Lu", "8a", 0.125, 0.125, 0.125], ["Al", "16d", 0.5, 0.5, 0.5]]}}, "values": {"volume_Å3_per_atom": 19.87, "density_g_per_cm3": 6.38, "formation_energy_eV_per_atom": -0.471, "band_gap_eV": 0.0, "magnetic_order": "none"}, "notes_on_the_results": {"notes": ["Relaxed LuAl₂: space group Fd-3m, 6 atoms in the primitive cell, 19.87 Å³ per atom, 6.38 g/cm³", "Neighbours: Lu has 12 Al at 3.24 Å and 4 Lu at 3.38 Å. Al has 6 Al at 2.76 Å and 6 Lu at 3.24 Å [icosahedron].", "Formation energy: −0.471 eV per atom, from hcp Lu (space group P6_3/mmc) and fcc Al (space group Fm-3m).", "Magnetism: no moments. No lower state came from starting with parallel or opposed spins.", "Band gap (RPBE): none, so it is a metal. The density of states at the Fermi level, averaged over about 0.1 eV, is 0.62 per eV per atom."]}, "run_times": {"this_calculation": ["RPBE single point, 12 runs: from 4 s (6 atoms, 8×8×8 k-mesh, light settings) to 14 s (12 atoms, 256 k-points, spin-polarised, light settings) on 4 vCPUs, summing to 78 s.", "RPBE relaxation (6 atoms, 7×7×7 k-mesh, 5 steps): 6 s on 4 vCPUs (AMD EPYC).", "RPBE single point with band energies (6 atoms, 7×7×7 k-mesh, bands at 72 k-points): 5 s on 4 vCPUs (AMD EPYC).", "Together these used 5.9 vCPU-minutes."]}}